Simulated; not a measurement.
{"formula": "LaSbS2Br2", "space_group": "P2_1/c", "property": "point defect", "of": {"defect": "Sb vacancy", "site": ["Sb", "4e", 0.2277, 0.6584, 0.9462]}, "method": {"name": "DD-RSH-CAM supercell at one k-point, with the atoms held where r²SCAN+rVV10 left them after a search in PBEsol, and corrected for its size", "program": "VASP 6.6.1, with our DFT code for the band gap and the permittivities, and pydefect 0.10.1 for the correction"}, "notes": ["Charges from +1 to −3 were calculated, in a supercell of 96 atoms whose images lie 12.7 Å apart. There, at one mean-value k-point, away from Γ, VASP relaxed 32 defect structures with PBEsol, and then, with r²SCAN+rVV10, the best at each charge that the defect held. A relaxation stops, often at its first step in the second functional, once it is predicted to gain under 4 meV more in the first or 8 meV in the second, and that gain is counted. One that runs out of steps may have up to 50 meV left. The size correction (after Kumagai and Oba) uses a static permittivity of 9.7 to 13.4 by axis. Of two sites it is on the one that is lowest at a charge of −3, by 0.48 eV in PBEsol. Its other charges were started only there, and on another site its levels may differ.", "VASP then ran DD-RSH-CAM on six of the defect's structures and on the perfect cell, with the atoms held. Those are the states that were stable in r²SCAN or might become so, and the hybrid hasn't tested any other charge. The valence-band top is the perfect cell's highest level, moved by r²SCAN's step from its k-point to the true top, and the gap of 3.5 eV is DD-RSH-CAM's by our DFT code. These values leave out spin–orbit coupling, which narrows the ground state's gap by 0.07 eV. DD-RSH-CAM's share of exact exchange falls from 100% at short range to 18% at long range, which is the inverse of the crystal's electronic permittivity, and is half way between at 0.4 Å.", "At a charge of −1 or above, the vacancy's holes can bond the anions around it in many ways. So further starting structures brought those anions together, or moved one towards the empty site. The most promising new structures, if any, were also relaxed in r²SCAN+rVV10, and count where it finds them clearly lower. A still lower one isn't ruled out.", "Only the nearest neighbours are listed, so longer bonds may be left out.", "The remaining notes are on the crystal's structure and ground state.", "The gap in r²SCAN+rVV10 is typically 20 to 30% too narrow, by our tests."], "caution": "Some of these results are doubtful; see the notes after them.", "values": {"host_band_gap_eV": 3.49, "stable_charges": [1, -1, -3], "transition_levels": [{"charges": "+1/-1", "above_valence_band_eV": 1.31, "below_conduction_band_eV": 2.18}, {"charges": "-1/-3", "above_valence_band_eV": 2.72, "below_conduction_band_eV": 0.77}]}, "structure": {"cell": {"a": 8.796, "b": 9.226, "c": 17.235, "beta": 104.43}, "sites": [["La", "4e", 0.1125, 0.1307, 0.2354], ["La", "4e", 0.3775, 0.6239, 0.256], ["Sb", "4e", 0.2277, 0.6584, 0.9462], ["Sb", "4e", 0.2328, 0.0464, 0.9569], ["S", "4e", 0.0287, 0.6498, 0.4492], ["S", "4e", 0.1613, 0.6699, 0.8017], ["S", "4e", 0.1644, 0.0703, 0.8121], ["S", "4e", 0.4262, 0.6481, 0.4483], ["Br", "4e", 0.0532, 0.617, 0.1261], ["Br", "4e", 0.3375, 0.5668, 0.6573], ["Br", "4e", 0.3419, 0.1801, 0.6647], ["Br", "4e", 0.4223, 0.1208, 0.3685]], "relaxed_in": "r²SCAN+rVV10", "starting_structure": "a measured one from the Crystallography Open Database"}, "ground_state": {"method": "r²SCAN+rVV10", "program": "our DFT code", "energy_above_hull_meV_per_atom": 0, "magnetic_order": "none"}, "notes_on_the_results": {"notes": ["A hybrid can put a charge's structures and spins in another order than r²SCAN+rVV10 does, and tends to favour bonds between anions. So any other one that r²SCAN+rVV10 had relaxed was to be repeated too, if by r²SCAN+rVV10's differences of energy it would come within 0.2 eV of being stable in DD-RSH-CAM, or within 0.8 eV where it has more such bonds than r²SCAN+rVV10's choice. That added two runs, at a charge of +1 and 0. For the charge of +1, another structure lies 0.05 eV below the first one that DD-RSH-CAM ran, and takes its place. r²SCAN+rVV10 had put it about as low as its own choice.", "As the Fermi level rises through the gap, the defect's charge goes from +1 to −1, then −3. (+1/−1) lies 1.31 eV above the valence-band top and 2.18 eV below the conduction-band bottom. It takes more than one electron at once (negative U), and there the charge 0 lies 0.53 eV higher. (−1/−3) lies 2.72 eV above the valence-band top and 0.77 eV below the conduction-band bottom. It takes more than one electron at once (negative U), and there the charge −2 lies 0.46 eV higher.", "Counting from the valence-band top, the study from r²SCAN+rVV10's energies, in HSE06's gap of 3.0 eV, has (+1/−1) at 0.94 eV; (−1/−3) at 2.14 eV. That puts (+1/−1) 2.05 eV and (−1/−3) 0.85 eV below HSE06's conduction-band bottom.", "At a charge of −3, its 3 nearest S (at first 2.41 to 2.50 Å away) move by up to 0.1 Å outwards and 0.1 Å inwards. At a charge of −1, one S atom nearby moves 1.2 Å towards the site, and then has 1 S at 2.06 Å. At a charge of +1, one S atom nearby moves 2.1 Å, into the empty site, and then has 2 S at 2.02 to 2.09 Å.", "At a charge of −3, DD-RSH-CAM leaves a force of 0.8 eV/Å, net of any in the perfect cell, on an atom, so that state might gain up to some tenths of an eV by relaxing."], "on_the_method": {"known_error": "This sort of defect wasn't checked systematically, but donors' levels deeper than 0.1 eV were 0.4 eV from measured ones on average, and anion vacancies' 0.2 eV."}}, "run_times": {"this_property": ["Our DFT code, r²SCAN DFPT permittivity and Born charges with their ground state (48 atoms, 12 k-points, further k-points of its own for the field's response): 2.5 min on 16 vCPUs (AMD EPYC).", "Our DFT code, RPA@r²SCAN dielectric matrix at one q-point with its ground state (48 atoms, 1 k-point, 5,650 empty bands, 100 eV screening cutoff): 18 min on 16 vCPUs (AMD EPYC).", "Our DFT code, DD-RSH-CAM single point (48 atoms, 4 k-points): 3.5 min on 32 vCPUs (AMD EPYC).", "Our DFT code, DD-RSH-CAM's screened stand-in single point with band energies (48 atoms, 4 k-points, bands at 3 k-points): 17 min on 32 vCPUs (Intel Xeon).", "Our DFT code, r²SCAN single point, 2 runs (48 atoms): 24 s (36 k-points) and 37 s (12 k-points) on 16 vCPUs.", "Our DFT code, r²SCAN single point with band energies, 2 runs (48 atoms, 12 k-points): 36 s (bands at 38 k-points) and 37 s (bands at 37 k-points) on 16 vCPUs (AMD EPYC).", "Our DFT code, HSE06 single point with band energies (48 atoms, 4 k-points, bands at 3 k-points): 15 min on 32 vCPUs (Intel Xeon).", "Our DFT code, r²SCAN single point with band energies (48 atoms, 16 k-points, bands at 4 k-points): 39 s on 16 vCPUs (Intel Xeon).", "Our DFT code, r²SCAN DFPT Γ-point phonons, permittivity and Born charges with their ground state (48 atoms, 12 k-points, further k-points of its own for the field's response): 15 min on 16 vCPUs (Intel Xeon).", "pydefect, finite-size charge corrections, 48 runs: 2 to 13 s each on 4 vCPUs (AMD EPYC), summing to 2.4 min.", "Its runs, timed or not, include those on the perfect crystal, and the semilocal search for the defect's structures."]}}